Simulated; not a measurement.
{"formula": "Mg2ZnAsN", "space_group": "P4/mmm", "property": "relaxed structure and formation energy", "method": {"name": "r²SCAN", "program": "dft", "known_error": "On compounds other than oxides and halides in our tests, it missed measured formation enthalpies by 0.06 eV per atom and volumes by 1.6% on average. Its competing phases and elements may have used any of our builds. Put on one zero, their energies agreed within 0.13 meV per atom in nine of ten, but about one magnetic run in fifty ended in another state."}, "notes": ["A learned potential took the relaxation's first steps, and DFT finished it. No distortion of lower symmetry was looked for, except any that an order of spins or orbitals brings, so the crystal may be unstable against one.", "The hull is built from a list of measured and predicted phases of these elements, in the same method. Most of those were relaxed by a learned potential and then loosely by DFT, which in a few left the potential's cell as it was.", "Our list of phases has no other structure of this formula, so none was compared."], "caution": "Some of these results are doubtful; see the notes after them.", "structure": {"cell": {"a": 4.254, "c": 4.004}, "sites": [["Mg", "2e", 0, 0.5, 0.5], ["Zn", "1a", 0, 0, 0], ["As", "1c", 0.5, 0.5, 0], ["N", "1b", 0, 0, 0.5]], "relaxed_in": "r²SCAN", "before_relaxation": {"source": "a calculated one from the Alexandria database", "space_group": "P4/mmm", "cell": {"a": 4.282, "c": 4.086}, "sites": [["Mg", "2e", 0, 0.5, 0.5], ["Zn", "1a", 0, 0, 0], ["As", "1c", 0.5, 0.5, 0], ["N", "1b", 0, 0, 0.5]]}}, "values": {"formation_energy_eV_per_atom": -0.59, "energy_above_hull_meV_per_atom": 89, "cohesive_energy_eV_per_atom": 3.1, "band_gap_eV": 0.22, "gap_is_direct": false, "least_direct_gap_eV": 0.38, "density_g_per_cm3": 4.65, "volume_Å3_per_atom": 14.49, "magnetic_order": "none", "dimensions_of_bonding": 3, "is_polar": false, "nearest_neighbours_Å": {"Zn–N": 2.0, "Mg–N": 2.13, "Mg–As": 2.92}, "neighbours": {"Mg": "2 N at 2.13 Å (180° apart), 4 Zn at 2.92 Å and 4 As at 2.92 Å [MgN₂As₄ octahedron, angles 87 to 93°]", "Zn": "2 N at 2.00 Å (180° apart), 8 Mg at 2.92 Å and 4 As at 3.01 Å [ZnN₂As₄ octahedron, uneven bonds]", "As": "8 Mg at 2.92 Å and 4 Zn at 3.01 Å", "N": "2 Zn at 2.00 Å and 4 Mg at 2.13 Å"}, "shortest_distances_of_other_pairs_Å": {"Mg–Mg": 3.01}, "lowest_mixture_of_other_formulas": [{"formula": "Zn3As2", "space_group": "I4_1/acd", "share_of_atoms": 0.333, "formation_energy_eV_per_atom": -0.221, "structure_is_from": "the Materials Project"}, {"formula": "Mg3N2", "space_group": "Ia-3", "share_of_atoms": 0.333, "formation_energy_eV_per_atom": -0.922, "structure_is_from": "the Materials Project"}, {"formula": "Mg3AsN", "space_group": "Pm-3m", "share_of_atoms": 0.333, "formation_energy_eV_per_atom": -0.892, "structure_is_from": "the Materials Project"}], "energy_above_that_mixture_meV_per_atom": 89}, "notes_on_the_results": {"notes": ["With a gap as narrow as this crystal's, r²SCAN can put the wrong valley lowest, as it does in Ge.", "Through its 4 As and 2 N, Mg shares faces with 4 Mg and 4 Zn, edges with 4 Mg, and corners with 14 Mg (Mg–N/As–Mg 118 to 180°) and 8 Zn. Through its 4 As and 2 N, Zn shares faces with 8 Mg, edges with 4 Zn, and corners with 16 Mg and 6 Zn (Zn–N/As–Zn 180°).", "The formation energy is relative to hcp Mg, hcp Zn, black As (not its usual form) and N₂ molecules.", "No moments survive from a start with parallel spins.", "The band gap is indirect, from a point near k = (0.19, 0.19, 0.5) to M. The least direct gap lies at M. Here k is in the reciprocal axes of the conventional cell.", "In r²SCAN, a gap as narrow as this crystal's is often half the real one, or less."]}, "run_times": {"relaxation_and_ground_state": ["The learned potential PET-MAD, first guess at the structure, which DFT may not use (5 atoms): 13 s on 4 vCPUs (Intel Xeon).", "r²SCAN single point, 3 runs (5 atoms): from 7 s (128 k-points, spin-polarised) to 8 s (576 k-points) on 4 vCPUs (AMD EPYC), summing to 22 s.", "r²SCAN relaxation (5 atoms, 250 k-points, 5 steps): 9 s on 4 vCPUs (AMD EPYC).", "r²SCAN single point with band energies, 3 runs (5 atoms, 288 k-points): from 7 s (bands at 34 k-points) to 10 s (bands at 168 k-points) on 4 vCPUs (AMD EPYC), summing to 24 s.", "Together these used 4.5 vCPU-minutes."]}}